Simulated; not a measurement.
{"formula": "Ni4Pt5", "space_group": "P1", "property": "electric field gradients and quadrupole couplings", "method": {"name": "r²SCAN", "program": "our DFT code", "known_error": "These runs use our DFT code's usual PAW data, as the ground state did."}, "notes": ["The gradients are for atoms at rest. Vzz is the tensor's principal value of largest size. A coupling is the size of eQVzz/h, for the isotope's tabulated quadrupole moment Q (Stone, IAEA, INDC(NDS)-0833, 2021). A site's number counts its element's sites in the structure's order.", "Spin–orbit coupling is left out, which can move the gradients at and beside Pt. In our tests it moved some heavy elements' by next to nothing, and Bi's in Bi₂Se₃ by over half.", "The gradients are those of the magnetic state, whose order, uneven filling of the orbitals or slight distortion can give a site a gradient or an asymmetry that the structure's symmetry forbids. Where it makes a site's atoms differ, the largest is given. An NQR line leaves out the hyperfine field of that order, which would split it.", "The remaining notes are on the crystal's structure and ground state.", "r²SCAN can give a metal moments that are too large, or that the real one lacks, and can choose the wrong order."], "caution": "Some of these results are doubtful; see the notes after them.", "values": {"sites": {"Ni1": {"Vzz_1e21_V_per_m2": 1.8, "asymmetry": 0.18, "isotope": "61Ni", "quadrupole_coupling_size_MHz": 7.05, "highest_NQR_line_MHz": 3.54}, "Ni2": {"Vzz_1e21_V_per_m2": -2.05, "asymmetry": 0.87, "isotope": "61Ni", "quadrupole_coupling_size_MHz": 8.03, "highest_NQR_line_MHz": 4.49}, "Ni3": {"Vzz_1e21_V_per_m2": 2.26, "asymmetry": 0.15, "isotope": "61Ni", "quadrupole_coupling_size_MHz": 8.85, "highest_NQR_line_MHz": 4.44}, "Ni4": {"Vzz_1e21_V_per_m2": -1.67, "asymmetry": 0.85, "isotope": "61Ni", "quadrupole_coupling_size_MHz": 6.55, "highest_NQR_line_MHz": 3.65}, "Pt1": {"Vzz_1e21_V_per_m2": 2.49, "asymmetry": 0.12, "Vzz_axis": "at 27° to its shortest bond (to Ni)"}, "Pt2": {"Vzz_1e21_V_per_m2": 3.85, "asymmetry": 0.43, "Vzz_axis": "at 55° to its shortest bond (to Ni)"}, "Pt3": {"Vzz_1e21_V_per_m2": -4.78, "asymmetry": 0.16, "Vzz_axis": "at 50° to its shortest bond (to Ni)"}, "Pt4": {"Vzz_1e21_V_per_m2": -2.02, "asymmetry": 0.54, "Vzz_axis": "at 59° to its shortest bond (to Ni)"}, "Pt5": {"Vzz_1e21_V_per_m2": 3.08, "asymmetry": 0.9, "Vzz_axis": "at 50° to its shortest bond (to Ni)"}}}, "structure": {"cell": {"a": 4.649, "b": 4.634, "c": 5.968, "alpha": 83.37, "beta": 74.97, "gamma": 80.35}, "sites": [["Ni", "1a", 0, 0, 0], ["Ni", "1a", 0.1154, 0.2177, 0.569], ["Ni", "1a", 0.5708, 0.1072, 0.7828], ["Ni", "1a", 0.7875, 0.5376, 0.8914], ["Pt", "1a", 0.2304, 0.4307, 0.1026], ["Pt", "1a", 0.3329, 0.678, 0.6817], ["Pt", "1a", 0.4563, 0.8808, 0.216], ["Pt", "1a", 0.6771, 0.3212, 0.3374], ["Pt", "1a", 0.8941, 0.7697, 0.4661]], "relaxed_in": "r²SCAN", "starting_structure": "a calculated one from the Alexandria database"}, "ground_state": {"method": "r²SCAN", "program": "our DFT code", "energy_above_hull_meV_per_atom": 55, "magnetic_order": "ferromagnetic"}, "notes_on_the_results": {"notes": ["By Löwdin's projections in our DFT code, Pt2's d orbitals hold 9.02 electrons, and dxy + dx²−y² − (dxz + dyz)/2 − dz² is −0.07, with z along the axis of Vzz; Pt3's d orbitals hold 9.01 electrons, and dxy + dx²−y² − (dxz + dyz)/2 − dz² is +0.06, with z along the axis of Vzz; Pt5's d orbitals hold 9.00 electrons, and dxy + dx²−y² − (dxz + dyz)/2 − dz² is −0.03, with z along the axis of Vzz. These counts move charge from anions to cations, so they compare only between sites with like neighbours, and to about 0.03 electron. A positive imbalance makes Vzz more positive, but uneven p orbitals, which aren't counted, often outweigh it.", "The gradient at Pt1, Pt2, Pt3, Pt4 and Pt5 is what is left of large parts that cancel.", "The gradient at Ni1, Ni2, Ni3 and Ni4 is less sure than the known error says. In our repeats of gradients over 0.3 × 10²¹ V/m² that passed our other checks, our DFT code's and VASP's sizes differed by over a quarter at 17 of 48 sites of Ni, against 4% of the sites of most other elements.", "At Ni1, Ni2, Ni3 and Ni4, a coarser mesh of k-points may change the gradient by up to a quarter, or by 0.04 × 10²¹ V/m² where it is small.", "We haven't compared a gradient at Pt1, Pt2, Pt3, Pt4 and Pt5 with measurement, so the known error doesn't cover it.", "Where the asymmetry is near 1, Vzz's sign and axis say little.", "The remaining notes are on the crystal's structure and ground state.", "Another structure of this formula, one from Alexandria in space group C2/m, lies 16 meV per atom below the crystal."]}, "run_times": {"this_property": ["Our DFT code, r²SCAN single point with electric field gradients (9 atoms, 3,528 k-points, spin-polarised): 14 min on 60 vCPUs (Intel Xeon).", "Our DFT code, r²SCAN single point with electric field gradients on a coarser k-mesh as a check (9 atoms, 1,680 k-points, spin-polarised): 5.5 min on 16 vCPUs (Intel Xeon).", "Our DFT code, r²SCAN single point (9 atoms, 792 k-points, spin-polarised): 7.0 min on 16 vCPUs (AMD EPYC).", "Together these used 17 vCPU-hours."]}}